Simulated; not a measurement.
{"formula": "La2AgGa7", "space_group": "P-4m2", "property": "orbital make-up of the electronic states", "method": {"name": "r²SCAN, with Löwdin's projections of the states", "program": "our DFT code", "known_error": "In our tests on 61 crystals, our DFT code and VASP agreed within 0.05 eV on a centre and 1 point on a share nine times in ten, but another choice of orbitals often changes a share by 10 to 60% of itself, and typically moves a centre by 0.1 eV, or by 0.3 for an early metal's d and 0.7 for a metal's p."}, "notes": ["Our DFT code projects the states on free atoms' orbitals, made orthogonal by Löwdin's method, and our own script averages over energy, so counts and shares are approximate.", "A shell's centre is the mean energy of the middle 80% of its filled states, over all its element's atoms, and its marks are the means around their 10% and 90% points. Its count includes its share of the bonds, so a formally empty shell has one too.", "Energies are from the Fermi level, and states are counted down to −12 eV, or −17 for La 5d, Ga 4s and Ga 4p. A shell may have gaps between its marks, so its centre is a mean and needn't be a level. Weight in a distant band can pull a mark far out, and the centre too.", "Densities of states are of both spins, and are converged to about 5%, except beside narrow peaks and in dips. Those at the Fermi level are averaged over about 0.1 eV, so beside a steep edge they take in its tail.", "The rest of the states lies in shells that aren't named, such as most elements' outer s, or in no orbital, as between the atoms. Most metals' empty p shells aren't projected on, so their neighbours' counts and shares take in part of that weight.", "The d shell of La is wide enough to take in part of the neighbours' states, so its weight in the filled states and at the Fermi level can be too high.", "The f shell of La is empty in the free atom, so its count is mixed in from other states, and its weight in the filled states and at the Fermi level depends much on the projection."], "caution": "The crystal's structure or ground state is in some doubt; see the notes after the results.", "values": {"filled_shells": {"La 5d": {"electrons_per_atom": 2.1, "centre_eV": -2.75, "lower_mark_eV": -7.6, "upper_mark_eV": -0.6}, "La 4f": {"electrons_per_atom": 0.2, "centre_eV": -1.68, "lower_mark_eV": -5.2, "upper_mark_eV": -0.3}, "Ag 4d": {"electrons_per_atom": 9.7, "centre_eV": -5.6, "lower_mark_eV": -6.5, "upper_mark_eV": -4.4}, "Ga 4s": {"electrons_per_atom": 1.0, "centre_eV": -7.1, "lower_mark_eV": -10.1, "upper_mark_eV": -2.7}, "Ga 4p": {"electrons_per_atom": 2.1, "centre_eV": -3.67, "lower_mark_eV": -8.3, "upper_mark_eV": -1.1}}, "states_at_the_fermi_level_per_eV_per_atom": 0.18, "mean_states_per_eV_per_atom_in_ranges_from_the_fermi_level": {"−1.5 to 0 eV": 0.32, "−0.3 to 0 eV": 0.14, "0 to 0.3 eV": 0.34, "0 to 1.5 eV": 0.65}, "shares_at_the_fermi_level_percent": {"Ga 4p": 44, "La 5d": 31, "La 4f": 10, "Ga 4s": 9, "Ag 4d": 2, "the rest": 5}, "states_at_the_fermi_level_per_eV_per_atom_of_its_element": {"La 5d": 0.27, "La 4f": 0.087, "Ag 4d": 0.028, "Ga 4s": 0.023, "Ga 4p": 0.11}}, "structure": {"cell": {"a": 4.398, "c": 10.546}, "sites": [["La", "2g", 0, 0.5, 0.2506], ["Ag", "1a", 0, 0, 0], ["Ga", "1b", 0.5, 0.5, 0], ["Ga", "1c", 0.5, 0.5, 0.5], ["Ga", "1d", 0, 0, 0.5], ["Ga", "2g", 0, 0.5, 0.6319], ["Ga", "2g", 0, 0.5, 0.8663]], "relaxed_in": "r²SCAN", "starting_structure": "a calculated one from the Open Quantum Materials Database"}, "ground_state": {"method": "r²SCAN", "program": "our DFT code", "energy_above_hull_meV_per_atom": 0, "magnetic_order": "none"}, "notes_on_the_results": {"notes": ["Within 1.5 eV of the Fermi level the density of states, per eV and atom and averaged over about 0.1 eV, is highest (1.58) at the upper end of that range. Within 1.5 eV of the Fermi level it is lowest (0.11) at −0.10 eV.", "The remaining notes are on the crystal's structure and ground state.", "Learned potentials relaxed some other structures of this formula and put them higher, and DFT didn't calculate them, so one may still be lower."]}, "run_times": {"this_property": ["Our DFT code, r²SCAN single point with density of states (10 atoms, 256 k-points, 1,575-point k-mesh for the density of states): 35 s on 16 vCPUs (AMD EPYC)."]}}